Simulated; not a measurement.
{"formula": "LaPd3Ge", "space_group": "Cmcm", "property": "electric field gradients and quadrupole couplings", "method": {"name": "r²SCAN", "program": "our DFT code", "known_error": "In our tests on 74 crystals, 83 quadrupole couplings of various elements lay typically 10% from the measured ones, and within 25% four times in five, though small ones can be far off."}, "notes": ["The gradients are for atoms at rest. Vzz is the tensor's principal value of largest size. A coupling is the size of eQVzz/h, for the isotope's tabulated quadrupole moment Q (Stone, IAEA, INDC(NDS)-0833, 2021). A site's number counts its element's sites in the structure's order."], "caution": "Some of these results are doubtful; see the notes after them.", "structure": {"cell": {"a": 5.812, "b": 10.983, "c": 6.043}, "sites": [["La", "4c", 0, 0.2397, 0.25], ["Pd", "4c", 0, 0.6693, 0.25], ["Pd", "8e", 0.2626, 0, 0], ["Ge", "4c", 0, 0.8904, 0.25]], "relaxed_in": "r²SCAN", "starting_structure": "a calculated one from the Alexandria database"}, "values": {"sites": {"La": {"Vzz_1e21_V_per_m2": 1.59, "asymmetry": 0.26, "Vzz_axis": "along a", "isotope": "139La", "quadrupole_coupling_size_MHz": 7.92, "highest_NQR_line_MHz": 1.69}, "Pd1": {"Vzz_1e21_V_per_m2": -11.6, "asymmetry": 0.77, "isotope": "105Pd", "quadrupole_coupling_size_MHz": 185, "highest_NQR_line_MHz": 50.8}, "Pd2": {"Vzz_1e21_V_per_m2": 4.52, "asymmetry": 0.53, "isotope": "105Pd", "quadrupole_coupling_size_MHz": 72.1, "highest_NQR_line_MHz": 20.6}, "Ge": {"Vzz_1e21_V_per_m2": -3.43, "asymmetry": 0.8, "isotope": "73Ge", "quadrupole_coupling_size_MHz": 16.3, "highest_NQR_line_MHz": 2.57}}}, "ground_state": {"method": "r²SCAN", "program": "our DFT code", "energy_above_hull_meV_per_atom": 24, "magnetic_order": "none"}, "notes_on_the_results": {"notes": ["The gradient at Pd1 and Pd2 is what is left of large parts that cancel. In our repeats of gradients over 0.3 × 10²¹ V/m² that passed our other checks, our DFT code's and VASP's sizes differed by over a quarter at 3 of 36 sites of Pd and 12 of 55 of Pt.", "At Pd1, Pd2 and Ge, a coarser mesh of k-points may change the gradient by up to a quarter, or by 0.04 × 10²¹ V/m² where it is small."]}, "run_times": {"this_property": ["Our DFT code, r²SCAN single point with electric field gradients, 2 runs (10 atoms): 24 s (1,152 k-points) and 33 s (2,160 k-points) on 16 vCPUs (AMD EPYC)."]}}